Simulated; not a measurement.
{"formula": "ZnCr2O4", "space_group": "Fd-3m", "property": "altermagnetism and spin splitting", "method": {"name": "r²SCAN+U (U = 1 eV on Cr)", "program": "dft", "known_error": "Its classing of a given order agreed with a second analysis for all 137 antiferromagnets in our tests, so it is as sure as the calculated order and structure."}, "notes": ["These values belong to the calculated collinear order, which may well not be the real one, and another order would have others.", "The remaining notes are on the crystal's structure and ground state.", "In our tests on oxides, the gap in r²SCAN with a U missed measured ones by 0.5 eV on average, and was about as often too wide as too narrow.", "r²SCAN+U can choose the wrong magnetic order, or give one to a crystal that really has none."], "caution": "The crystal's structure or ground state is in some doubt; see the notes after the results.", "structure": {"origin_choice": 2, "cell": {"a": 8.33}, "sites": [["Zn", "8a", 0.125, 0.125, 0.125], ["Cr", "16d", 0.5, 0.5, 0.5], ["O", "32e", 0.2611, 0.2611, 0.2611]], "relaxed_in": "r²SCAN+U (U = 1 eV on Cr)", "starting_structure": "a measured one from the Crystallography Open Database"}, "values": {"is_altermagnet": false, "largest_spin_moment_within_a_sphere_μB": 2.43, "best_other_order_less_best_altermagnet_meV_per_magnetic_atom": -2.2}, "ground_state": {"method": "r²SCAN+U", "program": "dft", "energy_above_hull_meV_per_atom": 0, "magnetic_order": "antiferromagnetic"}, "notes_on_the_results": {"notes": ["In the calculated order, spins are opposed in 2/3 of the Cr–Cr pairs at 2.94 Å. The real crystal's pattern can be another.", "It isn't an altermagnet, since a translation takes one spin's atoms to the other's, which makes the two spins' bands the same at every k-point. Of the orders that were searched, the best altermagnet lies 2.2 meV per Cr higher. That compares the best order of each sort on the structure and k-points of the search's rougher runs, and so leaves out what each gains by relaxing.", "The remaining notes are on the crystal's structure and ground state.", "In its magnetic order, a distortion strains the crystal by up to 0.2%, which is averaged out in the structure that is given."]}}